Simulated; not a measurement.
{"formula": "LaMn4O(BO3)3", "space_group": "Cm", "property": "magnetic ground state among collinear orders", "method": {"name": "r²SCAN+U (U = 1.7 eV on Mn)", "program": "dft", "known_error": "On oxides and halides with a U in our tests, it told rightly whether a magnet has a net moment or is an antiferromagnet in 158 of 184, missed measured ordered moments by 0.3 μB on average, and gave an order to 10 of 11 that really have none. Its competing phases and elements may have used one too. Put on one zero, their energies agreed within 0.13 meV per atom in nine of ten, but about one magnetic run in fifty ended in another state."}, "notes": ["The moments are spins alone, and a site's is that within a sphere whose radius is about 0.4 of its atom's shortest bond.", "A label such as Mn1 counts that element's sites, in the structure's order.", "In our tests on oxides of divalent Mn or Ni, the gap in r²SCAN with a U was mostly too narrow, by up to 1.8 eV."], "caution": "Some of these results are doubtful; see the notes after them.", "structure": {"cell": {"a": 7.816, "b": 15.512, "c": 3.447, "beta": 100.25}, "sites": [["La", "2a", -0.0022, 0, -0.0017], ["Mn", "4b", 0.1557, 0.3845, 0.3476], ["Mn", "4b", 0.2968, 0.1783, 0.6775], ["B", "2a", 0.3994, 0, 0.7248], ["B", "4b", 0.4762, 0.3011, 0.1058], ["O", "2a", 0.2223, 0, 0.6032], ["O", "2a", 0.799, 0, 0.4152], ["O", "4b", 0.129, 0.1532, 0.1115], ["O", "4b", 0.3212, 0.3353, 0.9133], ["O", "4b", 0.478, 0.2235, 0.2974], ["O", "4b", 0.4852, 0.0776, 0.7835]], "relaxed_in": "r²SCAN+U (U = 1.7 eV on Mn)", "starting_structure": "a calculated one from the Open Quantum Materials Database"}, "values": {"magnetic_order": "antiferromagnetic", "kind_of_order_is_decided_in_this_method": true, "net_moment_μB_per_formula_unit": 0.0, "site_moments_μB": {"Mn1": [4.2, -4.2], "Mn2": [4.24, -4.24], "O5": [0.04, -0.04], "O6": [0.06, -0.06]}, "list_of_orders": [{"order": "the ground state's order (spins opposed in none of the Mn1–Mn2 pairs at 3.36 Å, none at 3.42 Å, all at 3.54 Å and all of the Mn1–Mn1 pairs at 3.60 Å)", "energy_meV_per_magnetic_atom": -8.8}, {"order": "spins opposed in all of the Mn1–Mn2 pairs at 3.36 Å, all at 3.42 Å, all at 3.54 Å and all of the Mn1–Mn1 pairs at 3.60 Å", "energy_meV_per_magnetic_atom": -5.8}, {"order": "spins opposed in none of the Mn1–Mn2 pairs at 3.36 Å, all at 3.42 Å, none at 3.54 Å and all of the Mn1–Mn1 pairs at 3.60 Å", "energy_meV_per_magnetic_atom": -4.9}, {"order": "parallel spins", "energy_meV_per_magnetic_atom": 0}]}, "ground_state": {"method": "r²SCAN+U", "program": "dft", "energy_above_hull_meV_per_atom": 40}, "notes_on_the_results": {"notes": ["By their coarse meshes of k-points, the list's energies can be several meV off.", "Spins are parallel out to 3.45 Å, and opposed in all of the Mn1–Mn2 pairs at 3.51 Å and in all of the Mn1–Mn1 pairs at 3.58 Å. The spins form (010) layers 1.0 to 3.6 Å apart, two up and two down.", "This is the lowest state found from 18 collinear starts. The list's distances and energies, per Mn, are from rougher runs with fewer k-points, on the structure relaxed from parallel spins. With the two compared states relaxed and with the full k-points, this state lies 9.2 meV per Mn below parallel spins. The list leaves out further states, from −4.9 up."]}}